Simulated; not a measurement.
{"material": "amorphous Ge₁₃Sb₇Se₈₀", "nominal_atomic_percent": {"Ge": 13.0, "Sb": 7.0, "Se": 80.0}, "how_its_cells_were_made": "A learned potential (a NEP) cooled 6 melts of about 100 atoms (starting temperature 1200 K) at 0.7 K/ps, under 0.3 GPa, and another, PET-MAD, annealed them. VASP, in r²SCAN+rVV10 without spin, then relaxed each glass's atoms and volume at 0 K. The melts were cooled under a load, which was chosen to bring six trial glasses near their measured densities. So fast a quench leaves more disorder than a real glass has, and the composition may really crystallise or unmix.", "cells": 6, "density": {"method": "The volume that VASP's r²SCAN+rVV10 gave after the learned potential's quench.", "known_error": "It was about 4% under the measured density in 32 chalcogenide glasses and films.", "g_per_cm3": 4.4}, "thermal_conductivity": {"method": "Calculated by the harmonic theory of Allen and Feldman, in r²SCAN+rVV10 without spin, by our plane-wave PAW DFT code. That relaxed each cell's atoms again at its volume, to 0.003 eV/Å, and found its force constants by perturbation theory, at 300 eV and Γ. They were interpolated to 4×4×4 wavevectors, with the long-ranged forces of the Born charges. Those forces are left out in cells 1, 3, 5 and 6, where the filled and empty levels at that k-point, which may be a defect's, lie within 0.5 eV, and the levels there are smeared by 0.05 eV. A mode's diffusivity sums its couplings to the others by the heat flux, and we gave that sum's delta function a Gaussian's standard deviation of 0.34 to 0.37 meV, which is four spacings of the lower half of the modes. The modes have Bose–Einstein statistics, and the structure is frozen at every temperature. Anharmonicity, the long free paths of sound waves, any electrons' heat and a film's interfaces are left out.", "known_error": "It usually reads low, and it failed its check on changes. For about 35 chalcogenide glasses and films at room temperature, it gave a median of about 0.75 of the measured value, and 0.6 to 1.15 for eight in ten. Most bulk selenides read about 0.7, as did Ge₂Sb₂Te₅, the best-measured film, while one laboratory's films and two Te-rich glasses mostly read high. It followed the changes among bulk Ge–Ga–Se glasses, but among like tellurides it did worse than assuming none. Other temperatures are unchecked, and many such glasses soften or crystallise below 600 K.", "numerical_tests": "In tests on about ten chalcogenide cells, another k-point moved the value at 300 K by up to 4%, and the recommended 500 eV by about 1% at most. Leaving out the Born charges' forces lowered it by 2 to 6%. VASP's force constants, with our own sum, gave 7% more in one cell. Twice the atoms moved GeSe₂'s by −1 ± 3%.", "cautions": ["Some of these results are doubtful; see the notes after them."], "at_300_k_w_per_m_k": 0.132, "its_standard_error_over_the_cells": 0.002, "by_cell_at_300_k_w_per_m_k": {"1": 0.136, "2": 0.133, "3": 0.131, "4": 0.128, "5": 0.127, "6": 0.136}, "thermal_diffusivity_at_300_k_mm2_per_s": 0.102, "by_temperature_w_per_m_k": {"100 K": 0.122, "150 K": 0.128, "200 K": 0.13, "250 K": 0.131, "300 K": 0.132, "400 K": 0.132, "500 K": 0.133, "600 K": 0.133}, "notes_on_the_results": {"cautions": ["In cell 3, some interpolated modes away from Γ are imaginary, and are left out."]}}, "minimum_thermal_conductivity": {"method": "Cahill and Pohl's formula, for comparison, with the speeds of sound from Voigt's averages of VASP's r²SCAN+rVV10 elastic constants. For those a learned potential proposed how the ions follow a strain.", "known_error": "It reads high. For about 35 chalcogenides, the value at 300 K was a median 1.3 times the measured one, and 1.1 to 2.1 for eight in ten. Such cells' Young's moduli average about 14% under the measured ones, so the speeds are probably a little low.", "longitudinal_and_transverse_speeds_km_per_s": [2.1, 1.13], "at_300_k_w_per_m_k": 0.24, "at_high_temperature_w_per_m_k": 0.25}, "thermodynamics": {"method": "Our harmonic sums over the same r²SCAN+rVV10 modes of our DFT code, at constant volume.", "known_error": "They weren't checked against measurements. They leave out anharmonicity, expansion, the glass transition and the configurational entropy.", "heat_capacity_j_per_g_k": {"100 K": 0.218, "150 K": 0.257, "200 K": 0.276, "250 K": 0.286, "300 K": 0.292, "400 K": 0.299, "500 K": 0.302, "600 K": 0.303}, "vibrational_entropy_at_300_k_j_per_k_and_mole_of_atoms": 42.9, "zero_point_energy_mev_per_atom": 25.6}, "vibrations": {"method": "Our sums over the same harmonic r²SCAN+rVV10 modes and Allen–Feldman diffusivities of our DFT code, with the cells pooled. A participation ratio is 1 where all atoms share a mode's energy equally.", "known_error": "They weren't checked against measurements. In four cells of various glasses, VASP's wavenumbers agreed within about 5 cm⁻¹ (root mean square). So small a cell describes the lowest band poorly, and overstates a localised mode's participation ratio.", "columns": ["per cent of the modes", "their mean diffusivity in mm²/s", "per cent of the conductivity at 300 K", "their mean participation ratio at Γ", "per cent of the infrared intensity at Γ, by the Born charges of cells 2 and 4"], "by_wavenumber_per_cm": {"0 to 20": [3.3, 0.416, 14.2, 0.42, 0.2], "20 to 40": [10.3, 0.261, 27.6, 0.49, 0.9], "40 to 60": [11.6, 0.186, 22.1, 0.47, 1.7], "60 to 80": [10.8, 0.134, 14.7, 0.44, 2.7], "80 to 100": [10.2, 0.091, 9.4, 0.39, 4.1], "100 to 120": [8.5, 0.062, 5.3, 0.34, 2.9], "120 to 140": [5.6, 0.034, 1.9, 0.21, 2.0], "140 to 160": [1.4, 0.014, 0.2, 0.09, 3.1], "160 to 180": [1.1, 0.007, 0.1, 0.05, 5.6], "180 to 200": [5.7, 0.014, 0.8, 0.1, 14.4], "200 to 220": [4.8, 0.01, 0.5, 0.09, 7.9], "220 to 240": [4.9, 0.008, 0.4, 0.08, 6.0], "240 to 260": [7.0, 0.018, 1.1, 0.13, 12.5], "260 to 280": [7.9, 0.017, 1.2, 0.12, 20.0], "280 to 300": [4.5, 0.012, 0.5, 0.09, 10.3], "300 to 320": [2.3, 0.009, 0.2, 0.07, 6.0], "320 to 340": [0.1, 0.0, 0.0, 0.04, 0.0]}}, "run_times": ["r²SCAN+rVV10 relaxation, perturbation theory and Allen–Feldman sums in our DFT code, 4 runs (97 to 102 atoms): 700 to 1,041 s each on 16 vCPUs (AMD EPYC).", "r²SCAN+rVV10 relaxation, perturbation theory with a field and Allen–Feldman sums in our DFT code, 2 runs (102 atoms): 1,049 to 1,509 s each on 16 vCPUs (AMD EPYC)."]}